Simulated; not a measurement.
{"formula": "SrGdCuTe2S", "space_group": "Cmcm", "property": "magnetic ground state among collinear orders", "method": {"name": "r²SCAN+rVV10", "program": "dft", "known_error": "On compounds whose moments are Gd's in our tests, it told rightly whether a magnet has a net moment or is an antiferromagnet in 74 of 88, and gave a net moment to 14 of the 68 antiferromagnets. Its competing phases and elements may have used any of our builds. Put on one zero, their energies agreed within 0.13 meV per atom in nine of ten, but about one magnetic run in fifty ended in another state."}, "notes": ["The moments are spins alone, and a site's is that within a sphere whose radius is about 0.4 of its atom's shortest bond.", "The values with spin–orbit coupling rest on a further run, with no atom moved and the spins started along c. All the others leave it out.", "Without spin–orbit coupling, a narrow gap in r²SCAN+rVV10 of a compound of Sb, Te, Hg or Tl can be too wide as well as too narrow.", "With spin–orbit coupling a gap in r²SCAN+rVV10 is usually too narrow, so it needn't be nearer the real one than the gap without."], "caution": "Some of these results are doubtful; see the notes after them.", "values": {"magnetic_order": "antiferromagnetic", "kind_of_order_is_decided_in_this_method": false, "net_moment_μB_per_formula_unit": 0.0, "site_moments_μB": {"Gd": [6.98, -6.98]}, "with_spin_orbit": {"sizes_of_spin_moments_μB": {"Gd": 6.95}}, "without_it_on_the_same_k_points": {"sizes_of_spin_moments_μB": {"Gd": 6.98}}, "list_of_orders": [{"order": "the ground state's order (spins opposed in none of the Gd–Gd pairs at 4.21 Å, all at 5.28 Å and none at 7.43 Å)", "energy_meV_per_magnetic_atom": -0.7}, {"order": "spins opposed in none of the Gd–Gd pairs at 4.21 Å, all at 5.28 Å and all at 7.43 Å", "energy_meV_per_magnetic_atom": -0.7}, {"order": "spins opposed in all of the Gd–Gd pairs at 4.21 Å, all at 5.28 Å and half at 7.43 Å", "energy_meV_per_magnetic_atom": -0.6}, {"order": "spins opposed in all of the Gd–Gd pairs at 4.21 Å, half at 5.28 Å and half at 7.43 Å", "energy_meV_per_magnetic_atom": -0.6}, {"order": "parallel spins", "energy_meV_per_magnetic_atom": 0}]}, "structure": {"cell": {"a": 4.206, "b": 14.262, "c": 10.553}, "sites": [["Sr", "4c", 0, 0.2798, 0.25], ["Gd", "4a", 0, 0, 0], ["Cu", "4c", 0, 0.5218, 0.25], ["Te", "8f", 0, 0.3527, 0.5674], ["S", "4c", 0, 0.9357, 0.25]], "relaxed_in": "r²SCAN+rVV10", "starting_structure": "a calculated one from the Open Quantum Materials Database"}, "ground_state": {"method": "r²SCAN+rVV10", "program": "dft", "energy_above_hull_meV_per_atom": 27}, "notes_on_the_results": {"notes": ["By their coarse meshes of k-points, the list's energies can be several meV off.", "The lowest orders that were compared lie within 1 meV per magnetic atom of each other, so in this method the crystal would order only below about 10 K, if at all, unless other pairs of spins couple more strongly.", "The magnetic order is undecided, since the lowest states are too close to rank with confidence. One of them has a net moment of 7.0 μB per formula unit, and the values are for another. Spins are parallel out to 4.21 Å, and opposed in all of the Gd–Gd pairs at 5.28 Å and in all at 6.75 Å. The spins form alternating (001) layers, 5.3 Å apart. The pairs that S bridges at over 140° are Gd–S–Gd at 5.28 Å (142°), all opposed.", "This is the lowest state found from nine collinear starts. The list's distances and energies, per Gd, are from rougher runs with fewer k-points, on the structure relaxed from parallel spins. With the full k-points, and relaxed only where that promised a gain, this state lies 0.7 meV per Gd below parallel spins. Relaxing this order promised next to no gain, so its structure is the one to which the parallel start relaxed. The gap depends on the order: in r²SCAN+rVV10 and on the same k-points, another state, with a net moment of 7.0 μB per formula unit, has a gap that is 0.18 eV narrower. In the rougher runs, an opposed order at −0.6 meV per Gd has a gap in r²SCAN+rVV10 that is 0.26 eV wider than parallel spins'. The list leaves out further states, from −0.5 up."]}}